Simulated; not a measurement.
{"formula": "CsYO2", "space_group": "P6_3/mmc", "property": "relaxed structure and formation energy", "method": {"name": "r²SCAN", "program": "dft", "known_error": "On oxides and halides in our tests, it missed measured formation enthalpies by 0.07 eV per atom and volumes by 1% on average. Its competing phases and elements may have used any of our builds. Put on one zero, their energies agreed within 0.13 meV per atom in nine of ten, but about one magnetic run in fifty ended in another state."}, "notes": ["A learned potential took the relaxation's first steps, and DFT finished it. No distortion of lower symmetry was looked for, except any that an order of spins or orbitals brings, so the crystal may be unstable against one.", "The hull is built from a list of measured and predicted phases of these elements, in the same method. Most of those were relaxed by a learned potential and then loosely by DFT, which in a few left the potential's cell as it was.", "In our tests the cohesive energies of 22 transition metals missed by 0.4 eV per atom on average, and a compound carries its elements' errors in proportion.", "The formation energy is relative to bcc Cs, hcp Y (ferromagnetic in r²SCAN, unlike the real metal; the moments lower that metal by about 40 meV per Y atom) and O₂ molecules.", "The relaxed crystal is itself among the listed phases, one from the Materials Project.", "The gap in r²SCAN is typically 20 to 30% too narrow, by our tests."], "caution": "Some of these results are doubtful; see the notes after them.", "values": {"formation_energy_eV_per_atom": -2.89, "energy_above_hull_meV_per_atom": 0, "cohesive_energy_eV_per_atom": 5.51, "band_gap_eV": 3.35, "gap_is_direct": false, "least_direct_gap_eV": 3.59, "density_g_per_cm3": 5.71, "volume_Å3_per_atom": 18.46, "magnetic_order": "none", "dimensions_of_bonding": 3, "is_polar": false, "nearest_neighbours_Å": {"Y–O": 2.33, "Cs–O": 3.07}, "neighbours": {"Cs": "6 O at 3.07 Å [distorted CsO₆ trigonal prism]", "Y": "6 O at 2.33 Å [YO₆ octahedron, angles 81 to 99°]", "O": "3 Y at 2.33 Å and 3 Cs at 3.07 Å"}, "shortest_distances_of_other_pairs_Å": {"Cs–Cs": 3.53, "Y–Y": 3.53, "Cs–Y": 3.98}, "lowest_mixture_of_other_formulas": [{"formula": "CsY3O5", "space_group": "Pnma", "share_of_atoms": 0.643, "formation_energy_eV_per_atom": -3.421, "structure_is_from": "the Materials Project"}, {"formula": "Cs5YO4", "space_group": "P2_1/c", "share_of_atoms": 0.357, "formation_energy_eV_per_atom": -1.822, "structure_is_from": "the Materials Project"}], "energy_above_that_mixture_meV_per_atom": -40}, "structure": {"cell": {"a": 3.534, "c": 13.655}, "sites": [["Cs", "2c", "1/3", "2/3", 0.25], ["Y", "2a", 0, 0, 0], ["O", "4f", "1/3", "2/3", 0.5823]], "relaxed_in": "r²SCAN", "before_relaxation": {"source": "a calculated one from the Materials Project", "space_group": "P6_3/mmc", "cell": {"a": 3.534, "c": 13.668}, "sites": [["Cs", "2c", "1/3", "2/3", 0.25], ["Y", "2a", 0, 0, 0], ["O", "4f", "1/3", "2/3", 0.5824]]}}, "notes_on_the_results": {"notes": ["Through its 6 O, Y shares edges with 6 Y. That count leaves out Cs.", "Another structure of this formula, one built by analogy with a form of RbYO₂, in space group R-3m, lies 4 meV per atom above the crystal, which counts as a tie, and has nearly the same volume.", "No moments survive from a start with parallel spins.", "The band gap is indirect, from Γ to M. The least direct gap lies at M."]}, "run_times": {"relaxation_and_ground_state": ["The learned potential PET-MAD, first guess at the structure, which DFT may not use (8 atoms): 11 s on 4 vCPUs (AMD EPYC).", "r²SCAN single point, 2 runs (8 atoms): 5 s (363 k-points) and 10 s (98 k-points, spin-polarised) on 4 vCPUs (Intel Xeon).", "r²SCAN relaxation (8 atoms, 98 k-points, 4 steps): 12 s on 4 vCPUs (Intel Xeon Platinum 8259CL).", "r²SCAN single point with band energies, 2 runs (8 atoms, 98 k-points): 3 s (bands at 8 k-points) and 5 s (bands at 53 k-points) on 4 vCPUs (AMD EPYC).", "Together these used 3.1 vCPU-minutes."]}}